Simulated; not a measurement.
{"formula": "YbNi2Zn3", "space_group": "P6/mmm", "property": "plasma frequency and Fermi velocity", "method": {"name": "r²SCAN", "program": "The DFT code and BoltzTraP2 26.3.1", "known_error": "In our tests on 28 metals, its plasma frequencies missed the measured ones by 13% in the median and were mostly too high, most of all in the magnets Fe and FeSn, at 1.7 and 2.6 times the measured."}, "notes": ["BoltzTraP2 interpolated the bands from 1105 irreducible k-points. The sums over the Fermi surface are at 300 K, without spin–orbit coupling. The plasma frequency is Drude's, unscreened. All electrons are taken to have one mean free path λ, which isn't calculated. Correlations that make electrons heavier are left out.", "The remaining notes are on the crystal's structure and ground state.", "r²SCAN binds trivalent Yb too weakly, by about 0.6 eV for each Yb atom beyond its usual error, and divalent YbCl₂ by 0.4, in our tests against measurement. It also puts Yb's filled 4f levels too high, which narrows the gap of a compound of divalent Yb or closes it."], "caution": "The crystal's structure or ground state is in some doubt; see the notes after the results.", "values": {"plasma_frequency_eV": 4.91, "rms_fermi_velocity_1e5_m_per_s": 4.8, "resistivity_times_mean_free_path_1e-16_ohm_m2": 10.6, "lowest_plasma_frequency_eV": 3.94, "highest_plasma_frequency_eV": 6.42, "resistivity_times_mean_free_path_along_best_axis_1e-16_ohm_m2": 6.42, "resistivity_times_mean_free_path_along_worst_axis_1e-16_ohm_m2": 15.8}, "structure": {"cell": {"a": 5.137, "c": 3.946}, "sites": [["Yb", "1a", 0, 0, 0], ["Ni", "2c", "1/3", "2/3", 0], ["Zn", "3g", 0.5, 0, 0.5]], "relaxed_in": "r²SCAN", "starting_structure": "a calculated one from the Open Quantum Materials Database"}, "ground_state": {"method": "r²SCAN", "program": "dft", "energy_above_hull_meV_per_atom": 19, "magnetic_order": "none"}, "notes_on_the_results": {"notes": ["The plasma frequency is 3.94 eV in the ab plane and 6.42 along c, with a root mean square of 4.91. On their own k-mesh, these sums have 0.60 states per eV and atom at the Fermi level.", "The resistivity times λ is 15.8 × 10⁻¹⁶ Ω m² in the ab plane and 6.42 along c, with a harmonic mean of 10.6.", "The remaining notes are on the crystal's structure and ground state.", "The crystal lies 19 meV per atom above another structure of this formula, one built by analogy with a form of CaNi₂Zn₃, in space group P6/mmm too but with its atoms arranged differently.", "Spin–orbit coupling takes the ground state's density of states at the Fermi level from 0.63 to 1.01 per eV per atom. So large a change may come from a sharp peak, and is then unreliable."]}, "run_times": {"this_property": ["r²SCAN single point with band energies, 5 runs (6 atoms, 640 k-points): from 15 s (bands at 84 k-points) to 34 s (bands at 320 k-points) on 4 vCPUs (Intel Xeon), summing to 2.0 min.", "r²SCAN single point with band energies, 2 runs (6 atoms, 640 k-points): 11 s (bands at 1,105 k-points) and 12 s (bands at 444 k-points) on 16 vCPUs (Intel Xeon).", "BoltzTraP2, band interpolation and Boltzmann transport, 4 runs (6 atoms, 11 bands): from 18 s (84 irreducible k-points) to 31 s (1,105 irreducible k-points) on 4 vCPUs (Intel Xeon), summing to 92 s.", "Together these used 20 vCPU-minutes."]}}